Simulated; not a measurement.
{"formula": "PbSn3Cl8", "space_group": "Pm-3m", "property": "Bader charges", "method": {"name": "r²SCAN+rVV10, with Bader's analysis of the density", "program": "our DFT code", "known_error": "In our tests on over 100 crystals, our DFT code's and VASP's mean charges of an element differed by 0.01 e in the median, and by about 0.3 e at most, in perchlorates, where our DFT code's match a calculation with all the electrons."}, "notes": ["A Bader charge is not an oxidation state: in a salt it's usually smaller, and in an alloy it also counts how the atoms share the space.", "Our own script averages the atoms' charges, and gives any maximum of the density on a bond between two like atoms of a non-metal or metalloid to those atoms.", "The values leave out spin–orbit coupling.", "The remaining notes are on the crystal's structure and ground state.", "Without spin–orbit coupling, the gap in r²SCAN+rVV10 of a halide of Tl or Pb is typically about 10% too narrow.", "With spin–orbit coupling a gap in r²SCAN+rVV10 is usually too narrow, so it needn't be nearer the real one than the gap without."], "caution": "The crystal's structure or ground state is in some doubt; see the notes after the results.", "structure": {"cell": {"a": 6.893}, "sites": [["Pb", "1a", 0, 0, 0], ["Sn", "3c", 0, 0.5, 0.5], ["Cl", "8g", 0.2515, 0.2515, 0.2515]], "relaxed_in": "r²SCAN+rVV10", "starting_structure": "a calculated one from the Alexandria database"}, "values": {"mean_charges_e": {"Pb": 1.38, "Sn": 1.39, "Cl": -0.7}, "mean_basin_volumes_Å3": {"Pb": 23.2, "Sn": 22.0, "Cl": 28.8}}, "ground_state": {"method": "r²SCAN+rVV10", "program": "our DFT code", "energy_above_hull_meV_per_atom": 63, "magnetic_order": "none"}, "notes_on_the_results": {"notes": ["The basins leave out 2% of the cell, where the density is under 0.001 electrons per bohr³.", "The remaining notes are on the crystal's structure and ground state.", "The crystal's relaxation began in space group R-3m with 12 atoms in the primitive cell, and ended within 0.03 Å of the higher symmetry of space group Pm-3m.", "The crystal's strongest bonds, judged by their lengths, formed layers before its relaxation, and now form a three-dimensional network."]}, "run_times": {"this_property": ["Our DFT code, r²SCAN+rVV10 single point with Bader charges (12 atoms, 128 k-points): 23 s on 4 vCPUs (Intel Xeon)."]}}